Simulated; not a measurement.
{"formula": "Ni7Sb3", "space_group": "C2/m", "property": "Bader charges", "method": {"name": "r²SCAN, with Bader's analysis of the density", "program": "our DFT code", "known_error": "In our tests on over 100 crystals, our DFT code's and VASP's mean charges of an element differed by 0.01 e in the median, and by about 0.3 e at most, in perchlorates, where our DFT code's match a calculation with all the electrons."}, "notes": ["Sites are numbered by element in the order of the structure's list, and are given only where an element's atoms differ by 0.05 e or more.", "A Bader charge is not an oxidation state: in a salt it's usually smaller, and in an alloy it also counts how the atoms share the space.", "Our own script averages the atoms' charges, and gives any maximum of the density on a bond between two like atoms of a non-metal or metalloid to those atoms.", "Electrons between the atoms, as in an electride, count as an atom's unless the density has a maximum there.", "The values leave out spin–orbit coupling."], "values": {"mean_charges_e": {"Ni": -0.11, "Sb": 0.25}, "charges_of_unlike_sites_e": {"Ni1": -0.1, "Ni2": -0.18, "Ni3": -0.07, "Ni4": -0.06, "Sb1": 0.28, "Sb2": 0.23}, "mean_basin_volumes_Å3": {"Ni": 11.7, "Sb": 17.4}}, "structure": {"cell": {"a": 14.138, "b": 3.782, "c": 5.244, "beta": 106.98}, "sites": [["Ni", "2a", 0, 0, 0], ["Ni", "4i", 0.1897, 0, 0.6603], ["Ni", "4i", 0.4023, 0, 0.6795], ["Ni", "4i", 0.4057, 0, 0.1732], ["Sb", "2c", 0, 0, 0.5], ["Sb", "4i", 0.1919, 0, 0.163]], "relaxed_in": "r²SCAN", "starting_structure": "a calculated one from the Alexandria database"}, "ground_state": {"method": "r²SCAN", "program": "our DFT code", "energy_above_hull_meV_per_atom": 120, "magnetic_order": "none"}, "run_times": {"this_property": ["Our DFT code, r²SCAN single point with Bader charges (10 atoms, 768 k-points): 44 s on 16 vCPUs (Intel Xeon)."]}}